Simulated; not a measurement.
{"formula": "Y5Au", "space_group": "C2/m", "property": "a calculation that gave no result", "of": {"calculation": "magnetocrystalline anisotropy", "settings": {"functional": "r2SCAN", "self-consistent": false}}, "method": {"name": "magnetocrystalline anisotropy, for the crystal as relaxed in r²SCAN", "program": "dft"}, "notes": ["The remaining notes are on the crystal's structure and ground state.", "r²SCAN can give a metal moments that are too large, or that the real one lacks, and can choose the wrong order."], "caution": "The crystal's structure or ground state is in some doubt; see the notes after the results.", "structure": {"cell": {"a": 12.313, "b": 3.687, "c": 8.662, "beta": 113.15}, "sites": [["Y", "2a", 0, 0, 0], ["Y", "4i", 0.3286, 0, 0.2038], ["Y", "4i", 0.3642, 0, 0.6318], ["Au", "2c", 0, 0, 0.5]], "relaxed_in": "r²SCAN", "starting_structure": "a calculated one from the Alexandria database"}, "ground_state": {"method": "r²SCAN", "program": "dft", "energy_above_hull_meV_per_atom": 96, "magnetic_order": "ferromagnetic", "kind_of_order_is_decided_in_this_method": false}, "notes_on_the_results": {"notes": ["The anisotropy is not settled, since the spins' response to spin–orbit coupling could not be solved.", "The remaining notes are on the crystal's structure and ground state.", "The magnetic order is undecided, since a rougher run with opposed spins, which are slight within the atomic spheres, ended near or below parallel spins and wasn't followed up."]}, "run_times": {"this_calculation": ["r²SCAN single point with force-theorem magnetic anisotropy, stopped by an error, 2 runs (6 atoms, 240 k-points, spin-polarised): 54 s to 1.8 min each on 16 vCPUs."]}}